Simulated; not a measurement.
{"material": "amorphous SiO₂/largely crystalline HfO₂ with an oxide layer of 75% Sr and 25% Ge", "family": "dipole layers between amorphous silica and largely crystalline hafnia", "design": {"dopant": "Ge", "codopant": "Sr", "share": 75}, "added_cations_1e14_per_cm2": {"Ge": 1.81, "Sr": 5.44}, "method": "Learned potentials made this structure. NEP89 quenched the two films, and PET-MAD relaxed them, and then, with every mass set to 25 u, melted the middle of the stack at 5000 K, held it at 3200 K for 4.5 ps, cooled it to 1400 K in 9 ps and then to 100 K, and relaxed it. r²SCAN at 500 eV (PAW, Γ point, dipole correction) then relaxed it for up to 12 steps, towards 0.12 eV/Å. Atoms tagged 0 stayed where the potentials put them, and those tagged 2 moved as one body. The undoped stacks' and crystalline oxides' values were calculated beforehand in the DFT code, with the same PAW files. A threshold shift is the vacuum step of a blank, which is the same stack with a layer of HfO₂, less this stack's.", "check_against_measurements": "This method missed its check: for six elements, differences between mean shifts were 0.32 V off, where 0.25 was allowed and predicting no change gives 0.44. That supports a large change's direction, and not its size. The other quantities are unchecked. No measured shift was compared for Ge. Measured with Sr alone, in other stacks: the most negative of five caps of unknown dose (Kirsch et al., Applied Physics Letters, 2008), whose shifts were 0.25 to 0.6 V in size (Sivasubramani et al., VLSI Symposium 2007).", "limits": "There is no silicon channel, gate metal or fixed charge, and the layer was put at the interface by hand. The potentials have no explicit long-range electrostatics. PET-MAD's energies favour large dipoles more than r²SCAN's do, so it probably exaggerates differences between layers. The slab's free faces can set its gap. The melt's height is fixed by an assumed volume for each oxide, which the added thickness mostly repeats.", "note": "This is one small glass. Its step scatters from glass to glass by 0.6 to 1.2 V, depending on the layer, so only the mean of many is a prediction. A state's shares are as the DFT code divides it among the atoms, and another division would give other shares.", "zero_of_the_shifts": "The blank only adds HfO₂ to HfO₂, which should shift nothing, yet its vacuum step lies 0.26 ± 0.05 V from that of the stack with no layer, for an unknown cause. So the zero of these shifts is unsure by about that much, and those from the blank were mostly more negative than the measured ones.", "threshold_shift_of_all_cells_V": {"mean": -0.923, "standard_error": 0.083, "cells": 128, "mean_from_the_stack_with_no_layer": -0.659}, "r2SCAN": {"vacuum_step_hafnia_less_silica_eV": -0.875, "slab_gap_eV": 4.291, "highest_filled_state_shares": {"Si": 0.02, "O": 0.95, "Hf": 0.03, "Sr": 0.01, "Ge": 0.0}, "lowest_empty_state_shares": {"Si": 0.0, "O": 0.39, "Hf": 0.61, "Sr": 0.0, "Ge": 0.0}, "threshold_shift_V": -0.73, "largest_force_left_eV_per_angstrom": 0.032, "dopants": {"Ge": {"effective_coordination_number": 3.94, "oxygen_bond_angstrom": 1.752, "share_of_its_oxygens_on_Si": 0.5, "share_of_its_oxygens_on_Hf": 0.12}, "Sr": {"effective_coordination_number": 4.95, "oxygen_bond_angstrom": 2.533, "share_of_its_oxygens_on_Si": 0.56, "share_of_its_oxygens_on_Hf": 0.44}}, "Si_O_Si_bridges": 41, "oxygens_on_one_Si": 14, "O_O_bonds": 0}, "structure_from_the_learned_potentials": {"cell_angstrom": [10.5, 10.5, 29.0], "elements": "Si Si O O Si O O Si O Si Si Si O O O O Si Si O O O O Si O O O O O Si O Si O O O O O Si O Si O Si O O O O O O O O O Si O Si Si Si Si O Si O O O O O Si Si O O O O O O Si O Hf O Hf O O O O O O O O O Hf O Hf Hf O O O O O O Hf Hf O Hf Hf O O O O O O Hf Hf O Hf Hf Hf O O Hf O Hf O O Hf O Hf O O Hf Hf O Hf O O O O O O Hf O O O O Hf O Hf O O Sr O O O O Sr Ge O O Ge O O Sr Sr O Sr Sr O", "tags": "011000010001101000101101010110100101011010111000000101110001111011010101222121111121211212211212111121122221112122212222222212112221112211221111111111111111111111", "positions_angstrom": [[4.136, 7.156, 6.249], [7.66, 9.306, 14.941], [7.519, 3.638, 11.185], [8.192, 3.64, 8.568], [0.783, 10.255, 5.901], [3.46, 0.611, 8.933], [5.888, 6.121, 8.468], [2.53, 0.278, 13.084], [10.328, 5.417, 7.846], [1.398, 2.364, 6.395], [1.23, 7.497, 5.82], [6.076, 7.549, 11.376], [9.411, 9.835, 11.262], [1.045, 3.868, 5.971], [3.03, 2.761, 10.313], [9.166, 0.664, 8.766], [3.33, 0.616, 7.326], [4.938, 7.411, 8.865], [4.8, 8.214, 15.363], [4.761, 0.127, 6.787], [6.201, 4.824, 13.32], [6.85, 6.145, 11.307], [5.347, 4.935, 7.446], [3.625, 9.795, 13.873], [4.253, 4.158, 8.355], [5.329, 7.932, 12.74], [7.31, 9.97, 7.002], [1.079, 6.456, 9.979], [8.971, 8.365, 10.697], [4.71, 5.647, 6.13], [8.732, 3.799, 10.075], [0.608, 2.029, 7.776], [0.932, 1.259, 5.266], [1.115, 0.858, 10.061], [3.703, 7.352, 7.808], [4.901, 4.339, 11.047], [5.804, 9.42, 7.07], [5.613, 2.13, 9.836], [9.788, 5.028, 16.595], [8.168, 1.87, 6.621], [10.448, 1.554, 9.191], [9.794, 10.191, 6.498], [10.346, 6.562, 16.646], [6.443, 9.837, 13.904], [0.832, 5.45, 12.497], [0.265, 6.257, 5.377], [1.03, 7.616, 7.45], [5.348, 8.243, 6.002], [2.071, 10.156, 6.919], [5.714, 8.797, 8.574], [7.937, 3.423, 6.994], [9.866, 2.656, 10.222], [8.584, 0.428, 7.244], [2.704, 1.144, 10.228], [4.556, 3.286, 9.769], [0.096, 6.023, 11.239], [6.418, 3.913, 6.817], [10.377, 4.962, 6.284], [2.784, 7.264, 5.392], [4.739, 7.45, 10.442], [9.682, 7.324, 11.756], [9.452, 5.163, 10.464], [8.518, 4.88, 17.7], [0.256, 6.779, 8.615], [5.061, 8.943, 13.962], [7.32, 8.521, 10.901], [2.973, 2.084, 6.696], [9.519, 7.809, 9.233], [0.846, 8.879, 5.05], [9.242, 4.707, 15.125], [8.918, 4.305, 6.039], [6.355, 4.681, 11.743], [3.637, 0.249, 23.886], [10.257, 7.246, 22.422], [6.123, 1.997, 22.122], [8.899, 5.535, 19.723], [6.12, 5.496, 22.13], [0.276, 5.498, 18.903], [1.734, 0.091, 16.554], [4.499, 0.274, 20.208], [7.783, 7.197, 19.226], [1.11, 9.946, 13.034], [0.871, 8.995, 22.13], [10.021, 3.545, 20.304], [0.869, 5.497, 22.136], [0.907, 7.394, 18.29], [7.433, 1.964, 17.805], [2.344, 1.997, 23.514], [6.055, 0.433, 17.683], [8.885, 3.745, 23.891], [8.846, 2.002, 21.927], [3.975, 3.828, 14.649], [7.377, 10.119, 16.33], [3.599, 2.004, 21.93], [7.652, 7.731, 15.132], [10.256, 3.746, 22.419], [3.725, 8.832, 19.803], [2.607, 6.983, 19.403], [3.733, 2.169, 19.81], [0.803, 3.5, 18.774], [6.121, 8.996, 22.127], [1.928, 9.395, 19.176], [7.594, 3.758, 19.766], [3.597, 8.994, 21.934], [3.635, 3.746, 23.889], [8.843, 5.496, 21.934], [2.343, 5.495, 23.519], [3.39, 9.329, 16.415], [4.945, 7.284, 20.355], [0.709, 0.182, 18.277], [2.342, 8.995, 23.518], [8.562, 1.839, 19.668], [8.885, 0.249, 23.881], [8.884, 7.246, 23.892], [7.592, 8.995, 23.515], [2.622, 4.03, 19.404], [10.26, 0.247, 22.414], [6.444, 3.745, 23.94], [3.594, 5.496, 21.932], [7.594, 1.997, 23.511], [3.634, 7.246, 23.887], [5.009, 0.247, 22.416], [6.446, 0.248, 23.94], [1.194, 3.745, 23.946], [3.96, 5.546, 19.774], [7.592, 5.495, 23.517], [9.992, 8.995, 18.167], [6.416, 3.758, 18.095], [1.196, 0.247, 23.94], [1.194, 7.248, 23.95], [6.444, 7.247, 23.943], [5.185, 5.363, 18.213], [4.743, 9.093, 18.031], [9.959, 0.237, 20.253], [5.006, 3.746, 22.415], [8.846, 8.992, 21.932], [6.454, 2.208, 13.926], [10.082, 7.358, 20.329], [0.872, 1.998, 22.127], [5.006, 7.244, 22.416], [2.216, 7.828, 16.86], [8.739, 8.91, 19.79], [7.425, 10.483, 19.408], [2.036, 1.724, 18.783], [6.949, 1.184, 11.809], [9.254, 1.501, 13.028], [9.986, 1.861, 18.232], [9.129, 9.549, 14.2], [4.948, 2.256, 18.201], [2.652, 3.893, 12.664], [9.932, 10.456, 12.873], [0.518, 3.908, 16.827], [6.465, 3.976, 16.078], [5.682, 3.631, 14.542], [2.338, 1.708, 13.727], [4.594, 0.516, 16.322], [9.81, 6.903, 14.283], [2.886, 2.271, 16.106], [3.184, 0.398, 11.574], [8.541, 2.376, 15.296], [6.401, 7.122, 17.077], [4.925, 3.737, 20.364]]}, "structure_after_r2SCAN": {"cell_angstrom": [10.5, 10.5, 29.0], "elements": "Si Si O O Si O O Si O Si Si Si O O O O Si Si O O O O Si O O O O O Si O Si O O O O O Si O Si O Si O O O O O O O O O Si O Si Si Si Si O Si O O O O O Si Si O O O O O O Si O Hf O Hf O O O O O O O O O Hf O Hf Hf O O O O O O Hf Hf O Hf Hf O O O O O O Hf Hf O Hf Hf Hf O O Hf O Hf O O Hf O Hf O O Hf Hf O Hf O O O O O O Hf O O O O Hf O Hf O O Sr O O O O Sr Ge O O Ge O O Sr Sr O Sr Sr O", "tags": "011000010001101000101101010110100101011010111000000101110001111011010101222121111121211212211212111121122221112122212222222212112221112211221111111111111111111111", "positions_angstrom": [[4.136, 7.156, 6.249], [7.873, 8.988, 14.897], [7.583, 3.526, 11.159], [8.192, 3.64, 8.568], [0.783, 10.255, 5.901], [3.46, 0.611, 8.933], [5.888, 6.121, 8.468], [2.686, 0.058, 13.035], [10.328, 5.417, 7.846], [1.398, 2.364, 6.395], [1.23, 7.497, 5.82], [6.138, 7.408, 11.356], [9.458, 9.724, 11.255], [1.045, 3.868, 5.971], [3.057, 2.715, 10.336], [9.166, 0.664, 8.766], [3.33, 0.616, 7.326], [4.938, 7.411, 8.865], [4.959, 7.925, 15.313], [4.761, 0.127, 6.787], [6.364, 4.651, 13.331], [6.881, 5.995, 11.234], [5.347, 4.935, 7.446], [3.859, 9.635, 13.732], [4.253, 4.158, 8.355], [5.466, 7.695, 12.763], [7.31, 9.97, 7.002], [1.128, 6.435, 9.939], [9.019, 8.254, 10.718], [4.71, 5.647, 6.13], [8.776, 3.766, 10.06], [0.608, 2.029, 7.776], [0.932, 1.259, 5.266], [1.129, 0.811, 10.058], [3.703, 7.352, 7.808], [4.946, 4.229, 11.086], [5.804, 9.42, 7.07], [5.646, 2.105, 9.746], [10.164, 4.551, 16.448], [8.168, 1.87, 6.621], [10.476, 1.522, 9.188], [9.794, 10.191, 6.498], [10.634, 6.105, 16.58], [6.642, 9.576, 13.931], [0.966, 5.35, 12.432], [0.265, 6.257, 5.377], [1.03, 7.616, 7.45], [5.348, 8.243, 6.002], [2.071, 10.156, 6.919], [5.714, 8.797, 8.574], [7.937, 3.423, 6.994], [9.907, 2.628, 10.204], [8.584, 0.428, 7.244], [2.717, 1.103, 10.24], [4.573, 3.247, 9.761], [0.194, 5.947, 11.207], [6.418, 3.913, 6.817], [10.377, 4.962, 6.284], [2.784, 7.264, 5.392], [4.778, 7.419, 10.445], [9.775, 7.23, 11.76], [9.514, 5.116, 10.455], [8.964, 4.301, 17.598], [0.256, 6.779, 8.615], [5.221, 8.739, 13.968], [7.375, 8.389, 10.889], [2.973, 2.084, 6.696], [9.524, 7.757, 9.226], [0.846, 8.879, 5.05], [9.593, 4.315, 14.978], [8.918, 4.305, 6.039], [6.423, 4.546, 11.744], [4.15, -0.253, 23.75], [10.77, 6.745, 22.286], [6.636, 1.496, 21.986], [9.354, 5.041, 19.598], [6.634, 4.995, 21.993], [0.736, 5.001, 18.785], [1.997, -0.389, 16.364], [5.019, -0.188, 19.968], [8.255, 6.697, 19.09], [1.271, 9.711, 12.95], [1.385, 8.494, 21.994], [10.502, 3.035, 20.168], [1.382, 4.996, 21.999], [1.328, 6.871, 18.122], [7.771, 1.476, 17.824], [2.857, 1.496, 23.378], [6.345, -0.066, 17.769], [9.398, 3.244, 23.754], [9.359, 1.501, 21.79], [4.231, 3.528, 14.678], [7.619, 9.642, 16.366], [4.112, 1.502, 21.794], [7.926, 7.402, 14.96], [10.77, 3.245, 22.283], [4.224, 8.304, 19.701], [3.034, 6.552, 19.339], [4.137, 1.714, 19.676], [1.223, 3.021, 18.598], [6.635, 8.494, 21.991], [2.624, 8.96, 18.648], [8.05, 3.301, 19.707], [4.11, 8.493, 21.797], [4.148, 3.245, 23.752], [9.356, 4.994, 21.798], [2.856, 4.994, 23.383], [3.617, 8.846, 16.597], [5.423, 6.761, 20.231], [1.091, -0.27, 18.138], [2.856, 8.494, 23.381], [9.006, 1.366, 19.568], [9.398, -0.252, 23.744], [9.397, 6.745, 23.756], [8.105, 8.494, 23.379], [3.046, 3.538, 19.277], [10.773, -0.254, 22.277], [6.957, 3.244, 23.804], [4.107, 4.994, 21.796], [8.107, 1.496, 23.374], [4.147, 6.744, 23.751], [5.523, -0.254, 22.28], [6.96, -0.253, 23.804], [1.707, 3.244, 23.81], [4.365, 5.064, 19.652], [8.105, 4.994, 23.381], [10.475, 8.496, 18.068], [6.806, 3.294, 18.065], [1.71, -0.254, 23.804], [1.707, 6.747, 23.814], [6.957, 6.746, 23.806], [5.583, 4.915, 18.105], [5.276, 8.486, 17.996], [10.496, -0.26, 20.109], [5.519, 3.245, 22.279], [9.359, 8.491, 21.796], [6.626, 1.965, 13.752], [10.56, 6.866, 20.203], [1.385, 1.497, 21.991], [5.52, 6.743, 22.28], [2.59, 7.154, 16.652], [9.202, 8.399, 19.674], [7.921, 9.994, 19.397], [2.438, 1.237, 18.658], [7.157, 1.024, 11.638], [9.472, 1.338, 12.954], [10.381, 1.393, 18.068], [9.332, 9.405, 14.218], [5.304, 1.842, 18.067], [2.751, 3.737, 12.801], [10.105, 10.273, 12.849], [0.926, 3.471, 16.657], [6.808, 3.547, 16.015], [5.93, 3.363, 14.495], [2.468, 1.473, 13.71], [4.861, -0.012, 16.426], [10.112, 6.642, 14.273], [3.273, 1.783, 16.004], [3.252, 0.282, 11.505], [8.736, 2.026, 15.196], [6.724, 6.692, 16.907], [5.391, 3.256, 20.209]]}, "run_times": ["melt and quench of 2 cells with the learned potential PET-MAD, 64 runs (162 atoms): 2,434 to 6,188 s each on 4 vCPUs (AMD EPYC, Intel Xeon).", "r²SCAN relaxation, 128 runs (162 atoms): 106 to 1,242 s each on 16 vCPUs (AMD EPYC, Intel Xeon).", "HSE06 single point, 4 runs (162 atoms): 413 to 866 s each on 16 vCPUs (AMD EPYC, Intel Xeon)."]}